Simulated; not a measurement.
{"formula": "KGeH2", "space_group": "P1", "property": "band gap", "method": {"name": "HSE06, without phonons or spin–orbit coupling, but for the values that name the coupling", "program": "dft", "known_error": "In our tests on 150 semiconductors to which it gave 1 to 4 eV, HSE06 missed the measured gap by 0.3 eV on average, and was up to about 1 eV too narrow in ionic ones."}, "notes": ["HSE06's band edges were sought on its k-mesh, at points where the ground state's bands lie at or near their edges, and where its own levels pointed to a narrower gap. So a place that symmetry doesn't fix is usually taken from those bands, and is only rough.", "Coordinates of k are in the reciprocal axes of the conventional cell."], "structure": {"cell": {"a": 4.814, "b": 5.217, "c": 6.727, "alpha": 99.18, "beta": 108.88, "gamma": 90.72}, "sites": [["K", "1a", 0, 0, 0], ["K", "1a", 0.246, 0.456, 0.5258], ["Ge", "1a", 0.5541, 0.5775, 0.0884], ["Ge", "1a", 0.7266, 0.9152, 0.434], ["H", "1a", 0.3992, 0.9508, 0.4392], ["H", "1a", 0.5045, 0.3253, 0.1815], ["H", "1a", 0.7791, 0.7125, 0.599], ["H", "1a", 0.8828, 0.5083, 0.1014]], "relaxed_in": "r²SCAN", "starting_structure": "a calculated one from the Alexandria database"}, "values": {"band_gap_eV": 2.57, "gap_type": "indirect, but nearly direct", "valence_top_at": "near k = (0.03, 0.13, 0.33)", "conduction_bottom_at": "near k = (−0.06, 0.19, 0.33)", "least_direct_gap_eV": 2.6, "least_direct_gap_at": "near k = (−0.02, 0.17, 0.34)", "band_gap_with_spin_orbit_eV": 2.55}, "ground_state": {"method": "r²SCAN", "program": "dft", "energy_above_hull_meV_per_atom": 13, "band_gap_eV": 2.26, "magnetic_order": "none"}, "notes_on_the_results": {"notes": ["At their nearest, the two edges' k-points lie 0.14 Å⁻¹ apart.", "The gap with spin–orbit coupling is HSE06's, less the 0.02 eV that the coupling takes from the gap in r²SCAN on this structure."]}, "run_times": {"this_property": ["HSE06 single point with band energies (8 atoms, 75 k-points, bands at 10 k-points): 10 s on 16 vCPUs (AMD EPYC 9R45).", "r²SCAN+SOC single point with band energies (8 atoms, 72 k-points, with a search for the band edges over many further k-points): 12 s on 16 vCPUs (AMD EPYC).", "Together these used 5.9 vCPU-minutes.", "Of these, the runs added for a study of the band edges with spin–orbit coupling (methods run: r²SCAN+SOC) used 3.2 vCPU-minutes.", "A calculation may also rest on runs that weren't added for it."]}}